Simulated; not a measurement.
{"property": "core-level binding energies and their shifts (XPS)", "surface": "bare Co(0001)", "species": "SiMe3Cl (chlorotrimethylsilane), adsorbed whole. Its Cl is bonded to 1 Co of the surface.", "structure_from": "r²SCAN+rVV10 in our DFT code relaxed it, after a search with a learned potential. It's the lowest structure found in which the adsorbate stays whole, but the search also met a lower product of a reaction. In that functional it lies at -0.65 eV from the clean slab and the free adsorbate.", "series": ["Core levels after adsorption of trimethylsilyl compounds, Me3SiX, on bare Co(0001), changing the group X", "Core levels after adsorption of the methylchlorosilanes on bare Co(0001), changing the number of Cl", "Core levels after adsorption of SiMe3Cl on the close-packed faces of bare metals, changing the metal", "Core levels after adsorption of SiMe3Cl on the metals, nitrides and oxides that meet in selective deposition, changing the surface"], "slab": "The slab was cut from the bulk crystal, with 4 atomic layers. The lowest 2 are held at the bulk's places. Here its cell has 64 Co, Si, 3 C, 9 H and Cl in all, on 0.84 nm², which makes 1.19 of the added species per nm².", "definition": "A binding energy is the energy that takes one electron out of that atom's core shell, with the other electrons relaxed and the nuclei held, as in the main line of an X-ray photoelectron spectrum (XPS). It counts from the Fermi level. For a shift from a gas, the clean face's work function is added. A shift is this line less the other, so that a positive one is a higher binding energy. Its initial-state part is the change in the depth of the shell's Kohn–Sham level without a hole, and its final-state part is the rest, which is negative where the hole is better screened. Satellites, multiplets and vibrations are left out.", "method": "Plane-wave PAW DFT in VASP 6.6.1, in r²SCAN, RPBE and PBEsol, all on that one structure, with a cutoff of 450 eV, real-space projectors, Gaussian smearing of 0.15 eV, a shifted 3×3 mesh, and the Coulomb kernel cut off across the vacuum. The PAW files are Co, Si_GW, C, H and Cl_GW. Each energy is the difference of two self-consistent total energies, with and without the hole (ΔSCF). The hole is spherical and has no spin, and the rest of the core is frozen. The runs are spin-polarised, with a free moment. The electron goes to the Fermi level. Our own classical correction, for a charge and its mirror image with the calculated dipole, takes out the repulsion of the hole's periodic images. Charges are Bader's, from critic2, and count the hole's own. They're only a rough guide to a shift, since a hole makes its atom's basin swell, and the border between two atoms of one element moves easily. So a species' gain of Bader electrons overstates what the hole draws from the slab, most of all where its atom is bonded to the surface. A bond here is a distance within about 0.4 Å of the sum of two covalent radii.", "scale": "The calculation gives only differences, so each functional is made to match one measured line of each element, which no shift depends on: Si 2p3/2 at 107.1 eV in SiH4 gas (our estimate from the 107.3 eV that Ozaki et al., 2016 give for Si 2p, which we take for the doublet's centre); Cl 2p3/2 at 207.39 eV in HCl gas (as given by Beach, 1985); C 1s at 290.84 eV in CH4 gas (as given by Wang and Chong, 2025); Co 2p3/2 at 778.06 eV from the Fermi level in CoTe₂ (as given by Shelke et al., 2025).", "known_errors": "Our lab check was on faces of metals, clean and with atoms or small molecules. r²SCAN missed 19 measured shifts of the substrate's own top atoms by 0.07 eV on average, or 20% of their mean size (RPBE by 0.06 eV and PBEsol by 0.06 eV), and by 0.1 at most, and had the right sign in 15 of the 15 of 0.2 eV or more. It missed 34 binding energies by 0.20 eV on average, or 0.05% (RPBE by 0.26 eV and PBEsol by 0.27 eV), and by 0.7 at most. In a change of those from one species or surface to another it missed by 0.29 eV, or 23% of the changes' mean size. That met our own marks. It had no case like this one, with such a species on this sort of substrate, so these values' errors may be larger. The scale of Co is set in a metallic crystal, and carries over to other materials less well. On such scales r²SCAN's binding energies of gases were off from measurements by -0.1 to +0.1 eV for Sn, -1.2 to -0.3 eV for Ti, -1.1 to -0.3 eV for Cr, +0.3 to +0.4 eV for Fe and +0.2 to +0.9 eV for Co (at most 0.3%), and no other element was tested. A distance between such a line and another element's has that error too, and shifts between like compounds should be surer. On the molecules by which we chose the PAW files, r²SCAN's shifts differed on average from those of all-electron PySCF, whose whole core relaxes, by 0.18 eV for Si (7%; 6 molecules; 0.11 eV in the final-state part alone), 0.09 eV for Cl (3%; 7 molecules; 0.03 eV in the final-state part alone), 0.05 eV for C (1%; 10 molecules; 0.03 eV in the final-state part alone) and 0.04 eV for Co (5%; 2 molecules; 0.17 eV in the final-state part alone). In tests on Al, Cu or Ru, a line moved by 0.02 eV on average and 0.07 at most with the holes twice as far apart, at the same coverage (6 holes, in PBEsol); by 0.01 eV on average and 0.02 at most with a finer k-mesh (6 holes, in PBEsol); by 0.04 eV on average and 0.14 at most with a cutoff of 600 eV and exact projectors (6 holes, in r²SCAN). At the top of a tall species the holes' distance moved one by 0.11 eV. No thicker slab of a metal was tested. No shift of a surface species from a free molecule was checked against measurements, and such a one also has the error of the face's vacuum level. The lines are for this coverage, and include the field of the species in the other cells. In three PBEsol tests outside metals, a quarter of the coverage moved a line by 0.14 to 0.37 eV, or 14 to 27% of the species' change to the vacuum level. A line also depends on its structure: bonds 0.02 Å shorter moved one molecule's Hf 4f by 0.22 eV.", "substrate": {"about": "Its own lines are of a hole in a supercell of 36 atoms of the bulk crystal, at the slab's calculated lattice. The scales' crystals have lattices of their own, so even a pure metal's line can differ a little from the one that sets its scale.", "binding_energy_eV": {"Co 2p3/2": {"r²SCAN": 778.42, "RPBE": 778.29, "PBEsol": 778.35}}, "clean_face's_work_function_eV": {"r²SCAN": 5.01, "RPBE": 4.78, "PBEsol": 5.1}, "work_function_with_the_species_in_r²SCAN_eV": 3.94}, "lines": [{"line": "Si 2p3/2", "atom": "Si1", "which_is": "Si in SiMe3Cl, bonded to 3 C and Cl", "atoms_like_it_with_itself": 1, "bond_lengths_ang": {"C": [1.85, 1.85, 1.86], "Cl": [2.13]}, "height_over_the_clean_face's_outermost_heavy_atom_ang": 3.9, "doubt": "With a hole in every cell the work function is under 2 eV, so the species probably draws too many electrons. In one such test, putting the holes twice as far apart cut those by 30%, and the line by 0.11 eV.", "binding_energy_eV": {"r²SCAN": 101.25, "RPBE": 101.33, "PBEsol": 101.22}, "shifts": [{"from": "free SiMe3Cl's Si bonded to 3 C and Cl", "eV": {"r²SCAN": -0.65, "RPBE": -0.7, "PBEsol": -0.57}, "initial-state_part_in_r²SCAN_eV": 1.23, "final-state_part_in_r²SCAN_eV": -1.88}], "in_r²SCAN": {"bader_charge_without_and_with_the_hole_e": [2.79, 1.8], "species'_gain_of_bader_electrons_with_the_hole": 0.47, "correction_for_the_hole's_images_already_included_eV": -0.24}}, {"line": "Cl 2p3/2", "atom": "Cl2", "which_is": "Cl in SiMe3Cl, bonded to Si, and to Co of the surface", "atoms_like_it_with_itself": 1, "bond_lengths_ang": {"Si": [2.13], "surface Co": [2.54]}, "height_over_the_clean_face's_outermost_heavy_atom_ang": 2.6, "binding_energy_eV": {"r²SCAN": 199.61, "RPBE": 199.69, "PBEsol": 199.59}, "shifts": [{"from": "free SiMe3Cl's Cl bonded to Si", "eV": {"r²SCAN": -0.69, "RPBE": -0.79, "PBEsol": -0.63}, "initial-state_part_in_r²SCAN_eV": 1.75, "final-state_part_in_r²SCAN_eV": -2.44}], "in_r²SCAN": {"bader_charge_without_and_with_the_hole_e": [-0.76, -0.12], "species'_gain_of_bader_electrons_with_the_hole": 0.32, "correction_for_the_hole's_images_already_included_eV": -0.12}}, {"line": "C 1s", "atom": "C3", "which_is": "C in SiMe3Cl, bonded to 3 H and Si", "atoms_like_it_with_itself": 3, "bond_lengths_ang": {"H": [1.09, 1.09, 1.1], "Si": [1.85]}, "height_over_the_clean_face's_outermost_heavy_atom_ang": 3.6, "doubt": "With a hole in every cell the work function is under 2 eV, so the species probably draws too many electrons. In one such test, putting the holes twice as far apart cut those by 30%, and the line by 0.11 eV.", "binding_energy_eV": {"r²SCAN": 284.28, "RPBE": 284.43, "PBEsol": 284.3}, "shifts": [{"from": "free SiMe3Cl's C bonded to 3 H and Si", "eV": {"r²SCAN": -0.85, "RPBE": -0.9, "PBEsol": -0.79}, "initial-state_part_in_r²SCAN_eV": 1.01, "final-state_part_in_r²SCAN_eV": -1.86}], "in_r²SCAN": {"bader_charge_without_and_with_the_hole_e": [-0.79, -1.46], "species'_gain_of_bader_electrons_with_the_hole": 0.31, "range_of_the_like_atoms'_initial-state_shifts_from_this_one_eV": [0.0, 0.15], "correction_for_the_hole's_images_already_included_eV": -0.22}}, {"line": "Co 2p3/2", "atom": "Co4", "which_is": "surface Co bonded to 9 Co, and to Cl of the species", "atoms_like_it_with_itself": 1, "bond_lengths_ang": {"Co": "2.46 to 2.49", "species Cl": [2.54]}, "height_over_the_clean_face's_outermost_heavy_atom_ang": 0.1, "doubt": "The atom has a moment, so its measured line is split by the hole's spin, and this is only about the mean of those parts.", "binding_energy_eV": {"r²SCAN": 778.24, "RPBE": 778.1, "PBEsol": 778.16}, "shifts": [{"from": "the substrate's own line", "eV": {"r²SCAN": -0.18, "RPBE": -0.19, "PBEsol": -0.19}, "initial-state_part_in_r²SCAN_eV": -0.23, "final-state_part_in_r²SCAN_eV": 0.05}], "in_r²SCAN": {"bader_charge_without_and_with_the_hole_e": [0.08, -0.02], "moment_without_and_with_the_hole_muB": [1.83, 0.53], "correction_for_the_hole's_images_already_included_eV": 0.0}}], "agreement_of_the_functionals": {"shifts_whose_sign_they_agree_on": 4, "shifts_whose_sign_they_disagree_on": 0, "their_mean_span": "0.10 eV, or 17% of the shifts' mean size"}, "clean_face's_top_atoms'_binding_energies_in_r²SCAN_eV": ["Co bonded to 9 Co, 0.0 Å deep: 778.28", "Co bonded to 12 Co, 1.9 Å deep: 778.47"], "structure": {"about": "In Å, with z along the outward normal. The atoms with lines are numbered, and the rest of the species and the slab's nearest atoms follow.", "cell_ang": [[9.853, 0.0, 0.0], [-4.927, 8.533, 0.0], [0.0, 0.0, 23.0]], "atoms": ["Si1 0.00 0.00 0.00", "Cl2 -0.01 -1.70 -1.29", "C3 -1.54 0.96 -0.35", "Co4 -0.02 -1.32 -3.80", "H -1.64 1.78 0.37", "H -1.52 1.41 -1.35", "H -2.43 0.34 -0.28", "C 1.55 0.95 -0.34", "H 1.65 1.77 0.37", "H 2.44 0.32 -0.27", "H 1.54 1.39 -1.35", "C 0.00 -0.75 1.70", "H 0.88 -1.38 1.86", "H 0.00 0.03 2.46", "H -0.89 -1.37 1.86", "Co -0.02 -2.72 -5.82", "Co 1.20 -0.61 -5.82", "Co -1.24 -0.61 -5.82", "Co -1.25 0.83 -3.93", "Co 2.46 -1.32 -3.93", "Co 1.22 0.83 -3.93", "Co -2.49 -1.32 -3.93", "Co 1.23 -3.47 -3.93", "Co -1.26 -3.47 -3.93", "Co 2.45 -5.58 -3.93", "Co -2.48 -5.58 -3.93", "Co -0.02 2.95 -3.92", "Co 3.68 0.82 -3.92", "Co -3.71 0.82 -3.92", "Co 2.44 -2.74 -5.85", "Co -0.02 1.53 -5.85", "Co -2.49 -2.74 -5.85"]}, "run_times": ["the ground state of a slab in VASP, in PBEsol and then RPBE and then r²SCAN (78 atoms): 7,187 s on 16 vCPUs (AMD EPYC).", "a core hole of a slab in VASP, in PBEsol and then RPBE and then r²SCAN, 4 runs (78 atoms): 4,205 to 6,116 s each on 16 vCPUs (AMD EPYC, Intel Xeon)."]}